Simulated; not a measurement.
{"formula": "Dy2S3", "space_group": "Pnma", "property": "large polarons", "method": {"name": "r²SCAN, by Fröhlich's model and Feynman's solution of it, from the band masses, the Born charges and the vibrations at Γ", "program": "our DFT code", "known_error": "In our tests on six simple semiconductors and halides, the electrons' coupling lay within 20% of the value that follows from measurements in five (listed by Devreese, arXiv:cond-mat/0004497) and was half of it in CuCl (whose measured phonon we took from memory), and holes, edges of d or f bands and compounds of Pb, Bi or Po weren't tested; none of those tests used our PAW files with 4f in the core."}, "notes": ["With 4f held in the core, the band edges are those of the other electrons, and the real crystal may have a 4f level between them.", "Masses are in electron masses, at the polar phonons' energy from each band edge, and α is the Fröhlich coupling. The model leaves out short-range forces, which can trap a carrier whatever its α.", "The remaining notes are on the crystal's structure and ground state.", "A real form can lie above another if it is made at high pressure or temperature. DFT can also misrank two forms, as r²SCAN puts rutile above anatase, and hcp Co above bcc.", "Dy is calculated as trivalent, with its 4f electrons held in the core, so their moment and levels are left out. Its PAW file is pslibrary's, regenerated with an added f projector that was set by agreement with VASP."], "caution": "Some of these results are doubtful; see the notes after them.", "structure": {"cell": {"a": 10.617, "b": 3.862, "c": 10.468}, "sites": [["Dy", "4c", 0.0102, 0.25, 0.1866], ["Dy", "4c", 0.1918, 0.25, 0.5039], ["S", "4c", 0.1191, 0.25, 0.9444], ["S", "4c", 0.2727, 0.25, 0.1955], ["S", "4c", 0.4539, 0.25, 0.873]], "relaxed_in": "r²SCAN", "starting_structure": "a measured one from the Crystallography Open Database"}, "values": {"electron_frohlich_coupling": 1.03, "electron_polaron_binding_meV": 38, "electron_polaron_mass_m_e": 0.54, "hole_frohlich_coupling": 1.28, "hole_polaron_binding_meV": 48, "hole_polaron_mass_m_e": 0.81, "mean_longitudinal_polar_phonon_meV": 37}, "ground_state": {"method": "r²SCAN", "program": "our DFT code", "energy_above_hull_meV_per_atom": 7, "magnetic_order_without_4f_moments": "none"}, "notes_on_the_results": {"notes": ["ε∞ is 7.32 and ε₀ is 17.3, and 1/ε∞ − 1/ε₀, as a mean over directions, is 0.0789. The longitudinal polar modes that screen most lie at about 37 meV.", "Electrons, at Γ: the conductivity mass is 0.45, and α uses ⟨√m⟩² = 0.45. Summed over the polar modes, α is 1.03, and with a mean phonon of 37 meV the length √(ħ/2mω) is 15.2 Å. The polaron is bound by 38.0 meV, and its mass is 0.54.", "Holes, at Γ: the conductivity mass is 0.61, and α uses ⟨√m⟩² = 0.70. Summed over the polar modes, α is 1.28, and with a mean phonon of 37 meV the length √(ħ/2mω) is 12.1 Å. The polaron is bound by 47.9 meV, and its mass is 0.81. With the band's anisotropy, the coupling is taken to add to the polaron's mass as α = 1.53 would in a round band. By direction and band, the masses run from about 0.31 to 1.7 or more, so one mass stands for them only roughly.", "With so narrow a calculated gap, ε∞ and a light band's mass can be far off, and the polarons' values with them.", "The remaining notes are on the crystal's structure and ground state.", "The crystal lies 7 meV per atom above another structure of this formula, one built by analogy with a form of Tm₂S₃, in space group Ia-3.", "At its size, the gap in r²SCAN is typically 20 to 40% too narrow, by our tests, and can be under half the real one."]}, "run_times": {"this_property": ["Our DFT code, r²SCAN DFPT Γ-point phonons, permittivity and Born charges with their ground state (20 atoms, 72 k-points, 504-point k-mesh for the field's response in a reduced basis): 2.7 min on one H100 GPU.", "Our DFT code, r²SCAN single point with band energies (20 atoms, 72 k-points, bands at 56 k-points): 17 s on 16 vCPUs (Intel Xeon).", "Together these used 4.5 vCPU-minutes and 2.7 min of an H100."]}}